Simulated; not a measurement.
{"formula": "NaBaZr2F11", "space_group": "I4_1/a", "property": "refractive index and optical absorption", "method": {"name": "r²SCAN by independent particles, moved to HSE06's gap, without excitons, local fields, phonons or spin–orbit coupling", "program": "dft", "known_error": "In our tests on 54 crystals with direct gaps over 1.2 eV, it missed the refractive index measured below the gap by 3% on average, while Abbe numbers were about a quarter too high, and absorption near the edge was often only half the measured."}, "notes": ["The onsets rest on HSE06's gap, which is too narrow in such halides, and leave out excitons, which lower a real edge and so take back part of that error. In our tests on five, that gap lay from 1.5 eV under the measured edge of absorption to 0.3 above it.", "The remaining notes are on the crystal's structure and ground state.", "The gap of a halide in r²SCAN is typically 25 to 35% too narrow, by our tests."], "structure": {"origin_choice": 2, "cell": {"a": 8.233, "c": 23.578}, "sites": [["Na", "8e", 0, 0.25, 0.0105], ["Ba", "8e", 0, 0.25, 0.5364], ["Zr", "16f", 0.1395, 0.0357, 0.8747], ["F", "8e", 0, 0.25, 0.3769], ["F", "16f", 0.0693, 0.0462, 0.0759], ["F", "16f", 0.0724, 0.0377, 0.1766], ["F", "16f", 0.1142, 0.4393, 0.4533], ["F", "16f", 0.1114, 0.4316, 0.2984], ["F", "16f", 0.1162, 0.442, 0.6252]], "relaxed_in": "r²SCAN", "starting_structure": "a measured one from the Crystallography Open Database"}, "values": {"refractive_index_at_long_wavelengths": 1.55, "electronic_permittivity": 2.39, "refractive_index_at_589_nm": 1.56, "refractive_index_at_589_nm_by_polarisation": {"across c": 1.55, "along c": 1.57}, "birefringence_at_long_wavelengths": 0.015, "birefringence_at_589_nm": 0.016, "abbe_number": 83, "onset_of_direct_absorption_at_1_per_μm_eV": 8.28, "onset_above_band_gap_eV": 0.03, "onset_of_direct_absorption_at_10_per_μm_eV": 8.54, "direct_absorption_at_589_nm_per_μm": 0, "efficiency_of_an_ideal_solar_cell_0.5_μm_thick_by_direct_absorption_percent": 0.0}, "ground_state": {"method": "r²SCAN", "program": "dft", "energy_above_hull_meV_per_atom": 0, "magnetic_order": "none"}, "notes_on_the_results": {"notes": ["Every transition is moved up by 1.58 eV, which makes the least direct gap 8.25 eV, as in HSE06. That is also its band gap.", "The transition across r²SCAN's least direct gap, at Γ, is weak: its Kane energy 2|p|²/m is 0.06 eV, as a mean over polarisations (0.00 across c and 0.19 along c). That is summed over the 2 transitions within about 0.03 eV of the lowest. The first transition at that point whose mean Kane energy is 1 eV or more lies 0.76 eV higher.", "Some polarisation reaches 1 per μm at 8.25 eV, and at 8.44 eV all of them do, a spread of 0.19 eV. By axis, it is first reached at 8.44 eV across c and 8.25 eV along c.", "Up to 15 eV, the mean ε₂, smoothed by 0.1 eV, has a peak of 4.2 at 12.7 eV."]}, "run_times": {"this_property": ["HSE06 single point with band energies (60 atoms, 9 k-points, bands at 4 k-points): 38 s on 32 vCPUs (AMD EPYC).", "r²SCAN single point with independent-particle optics (60 atoms, 32 k-points, 497 bands, k·p interpolation between the k-points): 2.6 min on 16 vCPUs (Intel Xeon).", "r²SCAN single point with independent-particle optics (60 atoms, 32 k-points, 1 k-point for the optics, 190 empty bands): 48 s on 16 vCPUs (AMD EPYC).", "Together these used 74 vCPU-minutes."]}}